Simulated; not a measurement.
{"formula": "Hg3Te2Br2", "space_group": "I2_13", "property": "band gap", "method": {"name": "HSE06, without phonons or spin–orbit coupling, but for the values that name the coupling", "program": "dft", "known_error": "In our tests on 150 semiconductors to which it gave 1 to 4 eV, HSE06 missed the measured gap by 0.3 eV on average, and was up to about 1 eV too narrow in ionic ones."}, "notes": ["HSE06's band edges were sought on its k-mesh, at points where the ground state's bands lie at or near their edges, and where its own levels pointed to a narrower gap. So a place that symmetry doesn't fix is usually taken from those bands, and is only rough.", "The change that spin–orbit coupling makes to the gap is from HSE06 made self-consistent with it.", "In our tests on 16 gaps under 4 eV, HSE06 with the coupling was 0.2 eV narrower than measured on average, and it can be 1 eV narrower in an ionic crystal.", "Coordinates of k are in the reciprocal axes of the conventional cell."], "values": {"band_gap_eV": 2.55, "gap_type": "indirect", "valence_top_at": "near k = (0.5, 0.37, 0)", "conduction_bottom_at": "Γ", "least_direct_gap_eV": 2.66, "least_direct_gap_at": "near k = (0.18, 0, 0)", "band_gap_with_spin_orbit_eV": 2.47, "least_direct_gap_with_spin_orbit_eV": 2.51}, "measured": ["Measured: band gap 2.7 eV (cubic).", "Measured: band gap 2.5 eV."], "structure": {"cell": {"a": 9.574}, "sites": [["Hg", "12b", 0.3084, 0, 0.25], ["Te", "8a", 0.2794, 0.2794, 0.2794], ["Br", "8a", 0.0199, 0.0199, 0.0199]], "relaxed_in": "r²SCAN+rVV10", "starting_structure": "a measured one from the Crystallography Open Database"}, "ground_state": {"method": "r²SCAN+rVV10", "program": "dft", "energy_above_hull_meV_per_atom": 0, "band_gap_eV": 1.93, "band_gap_with_spin_orbit_eV": 1.86, "magnetic_order": "none"}, "run_times": {"this_property": ["HSE06 single point with band energies, 2 runs (14 atoms): 39 s (3×3×3 k-mesh, bands at 4 k-points) and 44 s (2×2×2 k-mesh, bands at 2 k-points) on 16 vCPUs.", "HSE06+SOC single point with band energies (14 atoms, 2×2×2 k-mesh, bands at 2 k-points): 76 s on 32 vCPUs (AMD EPYC).", "Together these used 63 vCPU-minutes."]}}